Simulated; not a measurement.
{"formula": "Hg3CdS4", "space_group": "Pmn2_1", "property": "quasiparticle band gap", "method": {"name": "G₀W₀ from HSE06, without phonons or spin–orbit coupling, but for the values that name the coupling", "program": "dft", "known_error": "In our tests on six crystals whose gaps in r²SCAN are too narrow to start from, G₀W₀ from HSE06 without spin–orbit coupling was 0.1 to 0.5 eV wider than the measured gap."}, "notes": ["For the gap with spin–orbit coupling, each band edge is moved as the coupling moves it in r²SCAN.", "The DFT code gives the quasiparticle levels, and our own scripts extrapolate them in plane waves and k-points and interpolate them onto a denser mesh of k-points."], "structure": {"cell": {"a": 8.323, "b": 7.209, "c": 6.791}, "sites": [["Hg", "2a", 0, 0.1672, 0], ["Hg", "4b", 0.2497, 0.3333, 0.4999], ["Cd", "2a", 0, 0.8327, 0.4997], ["S", "2a", 0, 0.1641, 0.6231], ["S", "2a", 0, 0.8332, 0.1262], ["S", "4b", 0.2486, 0.6673, 0.6229]], "relaxed_in": "r²SCAN+rVV10", "starting_structure": "a calculated one from the Alexandria database"}, "values": {"band_gap_eV": 1.14, "gap_type": "direct", "valence_top_at": "Γ", "conduction_bottom_at": "Γ", "least_direct_gap_eV": 1.14, "numerical_error_eV": 0.07, "quasiparticle_weight_at_valence_top": 0.76, "quasiparticle_weight_at_conduction_bottom": 0.8, "gap_between_the_same_states_in_HSE06_eV": 0.89, "gap_between_the_same_states_with_bare_exchange_eV": 6.0, "band_gap_with_spin_orbit_eV": 1.1, "least_direct_gap_with_spin_orbit_eV": 1.1}, "ground_state": {"method": "r²SCAN+rVV10", "program": "dft", "energy_above_hull_meV_per_atom": 36, "band_gap_eV": 0.27, "band_gap_with_spin_orbit_eV": 0.23, "magnetic_order": "none"}, "notes_on_the_results": {"notes": ["On 64 k-points, with the screening and the empty bands cut off at 100 eV, G₀W₀'s gap is an unconverged 0.94 eV. Extrapolating the mesh, from 32 and 64 points, changes that by +0.04 eV. Extrapolating the basis, by runs with harder PAW files and cutoffs of up to 260 eV on a coarser mesh, and by a remainder that is fitted to higher cutoffs in small cells, changes it by +0.16 eV. The numerical error is about ±0.07 eV, mostly from the basis.", "With the coupling, r²SCAN's least direct gap is 0.27 eV. Its bands are taken not to be inverted, since the states on the gap's two sides don't exchange their weights on the elements."]}, "run_times": {"this_property": ["G₀W₀@HSE06 quasiparticle energies with their ground state, 3 runs (16 atoms): from 39 s (2 k-points, 1,100 bands, 105 eV screening cutoff) to 4.7 min (16 k-points, 1,029 bands, 100 eV screening cutoff) on 16 vCPUs, summing to 6.2 min.", "G₀W₀@HSE06 quasiparticle energies with their ground state, 3 runs (16 atoms): from 2.1 min (2 k-points, 3,983 bands, 260 eV screening cutoff) to 7.8 min (64 k-points, 1,029 bands, 100 eV screening cutoff) on 60 vCPUs (Intel Xeon), summing to 14 min.", "G₀W₀@HSE06 quasiparticle energies with their ground state (16 atoms, 2 k-points, 1,029 bands, 100 eV screening cutoff): 70 s on 4 vCPUs (Intel Xeon).", "r²SCAN+rVV10 single point with band energies, 2 runs (16 atoms, 72 k-points): 8 s (bands at 11 k-points) and 25 s (bands at 7 k-points) on 16 vCPUs.", "r²SCAN single point, 2 runs (16 atoms): 17 s (24 k-points) and 50 s (96 k-points) on 4 vCPUs (AMD EPYC).", "r²SCAN single point with band energies (16 atoms, 72 k-points, bands at 93 k-points): 28 s on 16 vCPUs (AMD EPYC).", "r²SCAN single point with band energies (16 atoms, 72 k-points, bands at 4 k-points): 35 s on 4 vCPUs (AMD EPYC).", "r²SCAN+SOC single point with band energies, 2 runs (16 atoms, 36 k-points): 35 s (bands at 9 k-points) and 36 s (with a search for the band edges over many further k-points) on 16 vCPUs (Intel Xeon).", "r²SCAN single point with band energies (16 atoms, 36 k-points, bands at 9 k-points): 36 s on 4 vCPUs (Intel Xeon).", "Together these used 16 vCPU-hours."]}}